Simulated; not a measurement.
{"formula": "Sr2RhCu", "space_group": "R3m", "property": "orbital make-up of the electronic states", "method": {"name": "r²SCAN+rVV10, with Löwdin's projections of the states", "program": "our DFT code", "known_error": "In our tests on 61 crystals, our DFT code and VASP agreed within 0.05 eV on a centre and 1 point on a share nine times in ten, but another choice of orbitals often changes a share by 10 to 60% of itself, and typically moves a centre by 0.1 eV, or by 0.3 for an early metal's d and 0.7 for a metal's p."}, "notes": ["Our DFT code projects the states on free atoms' orbitals, made orthogonal by Löwdin's method, and our own script averages over energy, so counts and shares are approximate.", "A shell's centre is the mean energy of the middle 80% of its filled states, over all its element's atoms, and its marks are the means around their 10% and 90% points. Its count includes its share of the bonds, so a formally empty shell has one too.", "Energies are from the Fermi level, and states are counted down to −12 eV. A shell may have gaps between its marks, so its centre is a mean and needn't be a level. Weight in a distant band can pull a mark far out, and the centre too.", "Densities of states are of both spins, and are converged to about 5%, except beside narrow peaks and in dips. Those at the Fermi level are averaged over about 0.1 eV, so beside a steep edge they take in its tail.", "The rest of the states lies in shells that aren't named, such as most elements' outer s, or in no orbital, as between the atoms. Most metals' empty p shells aren't projected on, so their neighbours' counts and shares take in part of that weight.", "The empty d shell of Sr is projected on for the shares, and not for the counts.", "The d shell of Sr is wide enough to take in part of the neighbours' states, so its weight at the Fermi level can be too high."], "structure": {"cell": {"a": 4.242, "c": 23.532}, "sites": [["Sr", "3a", 0, 0, 0], ["Sr", "3a", 0, 0, 0.1675], ["Rh", "3a", 0, 0, 0.4169], ["Cu", "3a", 0, 0, 0.7506]], "relaxed_in": "r²SCAN+rVV10", "starting_structure": "a calculated one from the Open Quantum Materials Database"}, "values": {"filled_shells": {"Rh 4d": {"electrons_per_atom": 8.9, "centre_eV": -1.81, "lower_mark_eV": -3.5, "upper_mark_eV": -0.8}, "Cu 3d": {"electrons_per_atom": 9.8, "centre_eV": -2.95, "lower_mark_eV": -3.5, "upper_mark_eV": -1.4}}, "states_at_the_fermi_level_per_eV_per_atom": 0.59, "mean_states_per_eV_per_atom_in_ranges_from_the_fermi_level": {"−1.5 to 0 eV": 1.03, "−0.3 to 0 eV": 0.85, "0 to 0.3 eV": 0.25, "0 to 1.5 eV": 0.64}, "shares_at_the_fermi_level_percent": {"Sr 4d": 37, "Rh 4d": 29, "Cu 3d": 15, "the rest": 19}, "states_at_the_fermi_level_per_eV_per_atom_of_its_element": {"Sr 4d": 0.43, "Rh 4d": 0.69, "Cu 3d": 0.35}}, "ground_state": {"method": "r²SCAN+rVV10", "program": "our DFT code", "energy_above_hull_meV_per_atom": 0, "magnetic_order": "none"}, "notes_on_the_results": {"notes": ["Within 1.5 eV of the Fermi level the density of states, per eV and atom and averaged over about 0.1 eV, is highest (2.26) at −1.00 eV. It stays above half of that from −1.23 to −0.83 eV. Within 1.5 eV of the Fermi level it is lowest (0.18) at +0.15 eV."]}, "run_times": {"this_property": ["Our DFT code, r²SCAN+rVV10 single point with density of states, 2 runs (4 atoms, 10×10×10 k-mesh, 18×18×18 k-mesh for the density of states): 36 to 37 s each on 16 vCPUs (AMD EPYC).", "Of these, the runs added for the analysis of the shells (methods run: r²SCAN+rVV10) used 9.9 vCPU-minutes.", "Of these, the runs added for the analysis of the Fermi level (methods run: r²SCAN+rVV10) used 9.6 vCPU-minutes.", "A calculation may also rest on runs that weren't added for it."]}}